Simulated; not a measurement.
{"material": "Nb₃Pt on 4H-SiC(0001)", "family": "contacts to silicon carbide", "design": {"semiconductor": "4H-SiC", "face": "(0001)", "contact": "Nb3Pt"}, "name": "Nb₃Pt on 4H-SiC(0001)", "semiconductor": "4H-SiC", "semiconductor_face": "(0001)", "contact": "Nb3Pt", "contact_structure": "relaxed from COD 1538015", "contact_space_group": "Pm-3n", "spin": "none, so any magnetic order is left out", "terminating_element": null, "segregated_element": null, "method": "Periodic cells of alternating semiconductor and contact, each with two interfaces and its own orientation of the contact, which takes the strain. The learned potential PET-MAD chose each cell's endings and arrangement. Our DFT code then relaxed all but the semiconductor's middle in r²SCAN (PAW, 480 eV). A barrier joins r²SCAN's Fermi level to the bulk's HSE06 band edges through the electrostatic potential in that middle, with spin–orbit coupling in the valence edge. It is the named face's, and the interface energy is the mean of that face's and the opposite one's. The interface energy is against the bulk semiconductor and the strained contact, whose strain energy is the learned potential's, at the chemical potentials given, which are in the middle of any range that is left free, and against the pure element for any added atoms. That with no reservoir has each cell at the potentials that favour it least, of those that the two crystals allow. A relaxation has settled once its forces are under 0.12 eV/Å and the next step promises under 0.03 eV, or once they are under 0.35 eV/Å and two steps have gained under 0.03 eV.", "check_against_measurements": {"summary": "This method failed its comparison with measurements on such contacts. Against 8 published barriers of cleanly laid or reacted contacts on bare 6H-SiC, it was 0.39 eV off (root mean square), and 0.18 eV too high on average. Seven more, on oxygen-covered 3C-SiC, were 0.71 eV too low. Over all 15, the difference between two contacts was 0.51 eV off, which is worse than the 0.41 eV of predicting none, and had the right sign in only 12 of 23 pairs that differ by 0.2 eV or more. Most compounds, and interface energies, are unchecked. The calculated gaps are 0.11 to 0.14 eV under the measured ones in Hara's thesis (Kyoto University). So these values are this method's, and aren't known to be a real contact's.", "properties": {}}, "notes": ["with one cell, the barrier is that of the arrangement found, and another search could give a different one", "on this polar face the barrier is rough, as the potential's slope in the semiconductor's middle is followed in a straight line to the face", "every interface is clean and at 0 K; the search lets the outer 3 to 4 Å of each crystal mix, which for a reactive metal can take up most or all of the contact, as that may be only 11 Å thick", "the search is short and can miss the lowest arrangement, and the barriers have no image lowering or band bending", "the k-mesh is shifted to leave out the zone's centre, so states at a band's very edge aren't sampled; a negative barrier means that the Fermi level lies in the band, and its size is rough", "VASP supplied the band edges' small steps from the k-mesh to the true extrema, and the spin–orbit shift", "the search could add or remove outer atoms, so the element that meets the contact needn't be the one that usually ends this face"], "electron_barrier_eV": 1.0, "hole_barrier_eV": 2.14, "hse06_band_gap_eV": 3.14, "interface_energy_J_per_m2": 1.59, "interface_energy_with_no_reservoir_J_per_m2": 2.17, "values_are": "means over the cells", "cells_without_a_result": 0, "barrier_standard_error_eV": 0.27, "barrier_standard_error_is": "from the 0.27 eV by which such a contact's cells usually scatter", "chemical_potentials_against_the_elements_eV": {"Si": -0.36, "C": -0.36, "Nb": -0.3, "Pt": -0.91}, "cells": [{"contact_face": "(210)", "contact_strains_percent": [6.4, 3.0], "area_angstrom2": 65.5, "formula": "C72Nb29Pt11Si82", "electron_barrier_eV": 1.0, "hole_barrier_eV": 2.14, "interface_energy_J_per_m2": 1.59, "rough_electron_barrier_at_the_opposite_face_eV": 0.97, "k_mesh": [6, 2, 1], "largest_force_eV_per_angstrom": 0.1, "relaxation_settled": true, "thickest_mixed_layer_angstrom": 1.1, "contact_atoms": 40, "contact_atoms_over_3.6_angstrom_from_the_semiconductors": 19, "structure_from_the_learned_potential": {"lattice_angstrom": [[0.0, 5.327, 0.0], [-12.303, 0.0, 0.0], [-3.403, 0.871, 35.941]], "species": ["Nb", "Pt", "Nb", "Nb", "Pt", "Nb", "Nb", "Nb", "Nb", "Pt", "Si", "Si", "Si", "Si", "Si", "Si", "Si", "Si", "Si", "C", "C", "C", "C", "C", "C", "C", "C", "Si", "Si", "Si", "Si", "Si", "Si", "Si", "Si", "C", "C", "C", "C", "C", "C", "C", "C", "Si", "Si", "Si", "Si", "Si", "Si", "Si", "Si", "C", "C", "C", "C", "C", "C", "C", "C", "Si", "Si", "Si", "Si", "Si", "Si", "Si", "Si", "C", "C", "C", "C", "C", "C", "C", "C", "Si", "Si", "Si", "Si", "Si", "Si", "Si", "Si", "C", "C", "C", "C", "C", "C", "C", "C", "Si", "Si", "Si", "Si", "Si", "Si", "Si", "Si", "C", "C", "C", "C", "C", "C", "C", "C", "Si", "Si", "Si", "Si", "Si", "Si", "Si", "Si", "C", "C", "C", "C", "C", "C", "C", "C", "Si", "Si", "Si", "Si", "Si", "Si", "Si", "Si", "C", "C", "C", "C", "C", "C", "C", "C", "Si", "Si", "Si", "Si", "Si", "Si", "Si", "Si", "C", "C", "C", "C", "C", "C", "C", "C", "Si", "Si", "Si", "Si", "Si", "Si", "Si", "Si", "Pt", "Nb", "Nb", "Nb", "Pt", "Nb", "Nb", "Si", "Pt", "Nb", "Nb", "Pt", "Nb", "Nb", "Nb", "Nb", "Pt", "Nb", "Nb", "Pt", "Nb", "Nb", "Nb", "Nb", "Pt", "Nb", "Nb", "Pt", "Nb", "Nb", "Nb"], "cartesian_positions_angstrom": [[-6.733, 4.63, -16.109], [-11.66, 4.7, -15.772], [-9.312, 3.414, -14.718], [-4.453, 4.432, -14.456], [-3.012, 1.816, -14.158], [-9.373, 0.816, -14.446], [-6.354, 1.908, -14.227], [-12.223, 1.975, -14.208], [-1.594, 4.45, -14.002], [-7.209, 4.534, -13.502], [-11.322, 4.479, -13.427], [-7.964, 2.554, -12.342], [-10.494, 2.41, -12.34], [-4.614, 2.521, -12.361], [-5.639, 0.288, -12.215], [-9.196, 5.037, -12.229], [-1.569, 2.609, -12.259], [-3.179, 0.072, -12.254], [-0.478, 0.376, -12.123], [-7.708, 2.617, -10.432], [-10.761, 2.613, -10.43], [-6.097, 0.021, -10.388], [-4.599, 2.693, -10.43], [-9.231, 5.266, -10.388], [-0.04, 0.032, -10.341], [-1.555, 2.686, -10.359], [-3.076, 0.029, -10.35], [-7.654, 4.413, -9.814], [-10.792, 4.408, -9.8], [-6.141, 1.788, -9.782], [-9.229, 1.738, -9.762], [-4.596, 4.447, -9.744], [-0.007, 1.794, -9.729], [-1.561, 4.456, -9.725], [-3.088, 1.797, -9.741], [-7.678, 4.428, -7.914], [-10.774, 4.428, -7.905], [-9.228, 1.759, -7.888], [-6.15, 1.78, -7.892], [-4.61, 4.434, -7.867], [-12.304, 1.786, -7.86], [-1.544, 4.442, -7.853], [-3.082, 1.784, -7.866], [-9.225, 3.546, -7.264], [-7.683, 0.877, -7.257], [-10.767, 0.878, -7.244], [-6.15, 3.548, -7.242], [-4.617, 0.888, -7.238], [-12.304, 3.556, -7.226], [-1.542, 0.894, -7.227], [-3.078, 3.554, -7.218], [-12.301, 3.554, -5.343], [-1.54, 0.891, -5.343], [-9.225, 3.55, -5.366], [-10.764, 0.884, -5.354], [-6.153, 3.55, -5.353], [-7.687, 0.883, -5.362], [-3.077, 3.553, -5.337], [-4.616, 0.889, -5.35], [-10.761, 4.438, -4.722], [-12.302, 1.775, -4.72], [-7.69, 4.437, -4.726], [-9.225, 1.773, -4.729], [-4.617, 4.44, -4.719], [-6.154, 1.775, -4.723], [-1.538, 4.441, -4.716], [-3.079, 1.776, -4.716], [-10.765, 4.44, -2.836], [-12.303, 1.776, -2.836], [-7.69, 4.44, -2.836], [-9.227, 1.776, -2.836], [-4.614, 4.44, -2.836], [-6.152, 1.776, -2.836], [-1.538, 4.44, -2.836], [-3.076, 1.776, -2.836], [-9.227, 5.327, -2.205], [-10.765, 2.664, -2.205], [-6.152, 5.327, -2.205], [-7.69, 2.664, -2.205], [-3.076, 5.327, -2.205], [-4.614, 2.664, -2.205], [0.0, 0.0, -2.205], [-1.538, 2.664, -2.205], [-9.227, 5.327, -0.312], [-10.765, 2.664, -0.312], [-6.152, 5.327, -0.312], [-7.69, 2.664, -0.312], [-3.076, 5.327, -0.312], [-4.614, 2.664, -0.312], [0.0, 0.0, -0.312], [-1.538, 2.664, -0.312], [-10.765, 4.44, 0.312], [-12.303, 1.776, 0.312], [-7.69, 4.44, 0.312], [-9.227, 1.776, 0.312], [-4.614, 4.44, 0.312], [-6.152, 1.776, 0.312], [-1.538, 4.44, 0.312], [-3.076, 1.776, 0.312], [-10.765, 4.44, 2.199], [-12.303, 1.776, 2.199], [-7.69, 4.44, 2.199], [-9.227, 1.776, 2.199], [-4.614, 4.44, 2.199], [-6.152, 1.776, 2.199], [-1.538, 4.44, 2.199], [-3.076, 1.776, 2.199], [-12.303, 3.552, 2.83], [-1.538, 0.888, 2.83], [-9.227, 3.552, 2.83], [-10.765, 0.888, 2.83], [-6.152, 3.552, 2.83], [-7.69, 0.888, 2.83], [-3.076, 3.552, 2.83], [-4.614, 0.888, 2.83], [-12.307, 3.553, 4.725], [-1.541, 0.891, 4.731], [-9.225, 3.558, 4.724], [-10.764, 0.889, 4.727], [-6.144, 3.551, 4.732], [-7.686, 0.894, 4.73], [-3.077, 3.551, 4.737], [-4.614, 0.885, 4.737], [-10.771, 4.436, 5.336], [-12.302, 1.777, 5.338], [-7.68, 4.442, 5.335], [-9.227, 1.785, 5.336], [-4.61, 4.439, 5.365], [-6.146, 1.777, 5.356], [-1.543, 4.444, 5.346], [-3.081, 1.774, 5.359], [-7.676, 4.443, 7.224], [-12.298, 1.774, 7.232], [-1.541, 4.443, 7.241], [-9.227, 1.79, 7.232], [-10.774, 4.432, 7.234], [-6.146, 1.779, 7.26], [-3.083, 1.773, 7.266], [-4.608, 4.441, 7.279], [-9.223, 5.328, 7.792], [-1.531, 2.663, 7.846], [-0.01, 5.333, 7.851], [-7.681, 2.674, 7.859], [-10.773, 2.655, 7.867], [-6.151, 5.334, 7.889], [-4.618, 2.666, 7.909], [-3.064, 5.326, 7.905], [-9.222, 5.331, 9.638], [-1.514, 2.652, 9.723], [-0.009, 5.329, 9.76], [-7.679, 2.684, 9.774], [-6.162, 0.012, 9.811], [-3.047, 5.322, 9.816], [-4.629, 2.668, 9.826], [-10.784, 2.642, 9.82], [-10.791, 4.444, 10.285], [-9.198, 1.778, 10.342], [-7.705, 4.449, 10.37], [-3.046, 1.816, 10.39], [-1.48, 4.378, 10.436], [-4.621, 4.459, 10.441], [-6.167, 1.776, 10.498], [-0.043, 1.754, 10.493], [-9.488, 0.012, 12.016], [-2.986, 0.086, 12.31], [-4.488, 2.722, 12.484], [-10.58, 2.69, 12.53], [-1.303, 2.832, 12.691], [-7.368, 1.524, 12.989], [-0.17, 0.148, 12.959], [-7.548, 4.151, 13.207], [-5.215, 0.064, 13.87], [-10.13, 0.133, 14.468], [-11.866, 2.782, 14.774], [-8.909, 2.818, 14.939], [-2.723, 1.444, 14.785], [-2.662, 4.098, 14.818], [-5.779, 2.81, 14.908], [-7.636, 0.164, 15.599], [-0.279, 0.147, 15.819], [-5.198, 0.15, 16.568], [-7.025, 2.802, 17.243], [-3.975, 2.793, 17.108], [-10.06, 1.504, 17.127], [-10.098, 4.162, 17.172], [-0.886, 2.828, 17.0], [-2.763, 0.144, 17.555], [-7.667, 0.127, 18.411], [-0.26, 0.193, 18.632], [-2.159, 2.849, 19.23], [-11.36, 2.816, 19.283], [-5.328, 1.451, 19.416], [-5.326, 4.112, 19.396], [-8.304, 2.782, 19.5]]}, "structure_relaxed_in_r2scan": {"lattice_angstrom": [[0.0, 5.327, 0.0], [-12.303, 0.0, 0.0], [-3.476, 0.831, 35.957]], "species": ["Nb", "Pt", "Nb", "Nb", "Pt", "Nb", "Nb", "Nb", "Nb", "Pt", "Si", "Si", "Si", "Si", "Si", "Si", "Si", "Si", "Si", "C", "C", "C", "C", "C", "C", "C", "C", "Si", "Si", "Si", "Si", "Si", "Si", "Si", "Si", "C", "C", "C", "C", "C", "C", "C", "C", "Si", "Si", "Si", "Si", "Si", "Si", "Si", "Si", "C", "C", "C", "C", "C", "C", "C", "C", "Si", "Si", "Si", "Si", "Si", "Si", "Si", "Si", "C", "C", "C", "C", "C", "C", "C", "C", "Si", "Si", "Si", "Si", "Si", "Si", "Si", "Si", "C", "C", "C", "C", "C", "C", "C", "C", "Si", "Si", "Si", "Si", "Si", "Si", "Si", "Si", "C", "C", "C", "C", "C", "C", "C", "C", "Si", "Si", "Si", "Si", "Si", "Si", "Si", "Si", "C", "C", "C", "C", "C", "C", "C", "C", "Si", "Si", "Si", "Si", "Si", "Si", "Si", "Si", "C", "C", "C", "C", "C", "C", "C", "C", "Si", "Si", "Si", "Si", "Si", "Si", "Si", "Si", "C", "C", "C", "C", "C", "C", "C", "C", "Si", "Si", "Si", "Si", "Si", "Si", "Si", "Si", "Pt", "Nb", "Nb", "Nb", "Pt", "Nb", "Nb", "Si", "Pt", "Nb", "Nb", "Pt", "Nb", "Nb", "Nb", "Nb", "Pt", "Nb", "Nb", "Pt", "Nb", "Nb", "Nb", "Nb", "Pt", "Nb", "Nb", "Pt", "Nb", "Nb", "Nb"], "cartesian_positions_angstrom": [[-6.695, 4.645, -16.145], [-11.656, 4.739, -15.781], [-9.296, 3.454, -14.827], [-4.471, 4.465, -14.447], [-3.019, 1.813, -14.079], [-9.327, 0.875, -14.361], [-6.341, 1.897, -14.236], [-12.169, 1.994, -14.172], [-1.597, 4.456, -14.003], [-7.192, 4.515, -13.522], [-11.28, 4.573, -13.455], [-7.989, 2.569, -12.344], [-10.476, 2.555, -12.314], [-4.635, 2.545, -12.365], [-5.66, 0.272, -12.208], [-9.209, 4.904, -12.221], [-1.533, 2.649, -12.267], [-3.191, 0.078, -12.259], [-0.473, 0.367, -12.125], [-7.71, 2.61, -10.426], [-10.762, 2.621, -10.399], [-6.106, 0.012, -10.382], [-4.604, 2.689, -10.434], [-9.232, 5.266, -10.382], [-0.038, 0.028, -10.34], [-1.551, 2.678, -10.369], [-3.081, 0.026, -10.357], [-7.666, 4.404, -9.809], [-10.785, 4.411, -9.788], [-6.147, 1.782, -9.786], [-9.23, 1.733, -9.767], [-4.6, 4.446, -9.748], [-0.004, 1.792, -9.732], [-1.563, 4.452, -9.736], [-3.089, 1.794, -9.751], [-7.679, 4.426, -7.904], [-10.777, 4.43, -7.89], [-9.229, 1.755, -7.882], [-6.151, 1.781, -7.889], [-4.61, 4.432, -7.864], [-12.307, 1.785, -7.856], [-1.546, 4.438, -7.855], [-3.082, 1.782, -7.867], [-9.227, 3.543, -7.264], [-7.685, 0.876, -7.259], [-10.768, 0.88, -7.244], [-6.152, 3.547, -7.243], [-4.619, 0.887, -7.244], [-12.306, 3.555, -7.229], [-1.544, 0.891, -7.234], [-3.08, 3.551, -7.225], [-12.304, 3.553, -5.341], [-1.541, 0.889, -5.344], [-9.227, 3.549, -5.362], [-10.767, 0.884, -5.35], [-6.153, 3.549, -5.35], [-7.688, 0.882, -5.359], [-3.077, 3.551, -5.339], [-4.616, 0.887, -5.35], [-10.764, 4.438, -4.724], [-12.304, 1.775, -4.722], [-7.69, 4.436, -4.728], [-9.226, 1.773, -4.73], [-4.616, 4.439, -4.722], [-6.154, 1.774, -4.725], [-1.539, 4.44, -4.719], [-3.079, 1.775, -4.72], [-10.765, 4.44, -2.836], [-12.303, 1.776, -2.836], [-7.69, 4.44, -2.836], [-9.227, 1.776, -2.836], [-4.614, 4.44, -2.836], [-6.152, 1.776, -2.836], [-1.538, 4.44, -2.836], [-3.076, 1.776, -2.836], [-9.227, 5.327, -2.205], [-10.765, 2.664, -2.205], [-6.152, 5.327, -2.205], [-7.69, 2.664, -2.205], [-3.076, 5.327, -2.205], [-4.614, 2.664, -2.205], [0.0, 0.0, -2.205], [-1.538, 2.664, -2.205], [-9.227, 5.327, -0.312], [-10.765, 2.664, -0.312], [-6.152, 5.327, -0.312], [-7.69, 2.664, -0.312], [-3.076, 5.327, -0.312], [-4.614, 2.664, -0.312], [0.0, 0.0, -0.312], [-1.538, 2.664, -0.312], [-10.765, 4.44, 0.312], [-12.303, 1.776, 0.312], [-7.69, 4.44, 0.312], [-9.227, 1.776, 0.312], [-4.614, 4.44, 0.312], [-6.152, 1.776, 0.312], [-1.538, 4.44, 0.312], [-3.076, 1.776, 0.312], [-10.765, 4.44, 2.199], [-12.303, 1.776, 2.199], [-7.69, 4.44, 2.199], [-9.227, 1.776, 2.199], [-4.614, 4.44, 2.199], [-6.152, 1.776, 2.199], [-1.538, 4.44, 2.199], [-3.076, 1.776, 2.199], [-12.303, 3.552, 2.83], [-1.538, 0.888, 2.83], [-9.227, 3.552, 2.83], [-10.765, 0.888, 2.83], [-6.152, 3.552, 2.83], [-7.69, 0.888, 2.83], [-3.076, 3.552, 2.83], [-4.614, 0.888, 2.83], [-12.307, 3.553, 4.72], [-1.539, 0.892, 4.726], [-9.223, 3.557, 4.718], [-10.762, 0.888, 4.721], [-6.141, 3.551, 4.729], [-7.685, 0.893, 4.726], [-3.076, 3.551, 4.731], [-4.612, 0.886, 4.731], [-10.769, 4.434, 5.336], [-12.299, 1.777, 5.34], [-7.678, 4.441, 5.337], [-9.227, 1.785, 5.337], [-4.606, 4.442, 5.368], [-6.144, 1.776, 5.357], [-1.542, 4.446, 5.348], [-3.079, 1.775, 5.36], [-7.675, 4.441, 7.219], [-12.295, 1.776, 7.225], [-1.539, 4.447, 7.235], [-9.229, 1.79, 7.226], [-10.77, 4.43, 7.223], [-6.143, 1.776, 7.256], [-3.079, 1.776, 7.258], [-4.602, 4.445, 7.278], [-9.223, 5.328, 7.789], [-1.526, 2.667, 7.846], [-0.002, 5.333, 7.851], [-7.682, 2.668, 7.859], [-10.774, 2.658, 7.88], [-6.149, 5.331, 7.896], [-4.613, 2.668, 7.903], [-3.057, 5.334, 7.917], [-9.215, 5.333, 9.633], [-1.513, 2.658, 9.704], [0.001, 5.326, 9.737], [-7.68, 2.676, 9.757], [-6.158, 0.004, 9.816], [-3.04, 5.338, 9.838], [-4.625, 2.673, 9.821], [-10.784, 2.647, 9.819], [-10.787, 4.454, 10.314], [-9.194, 1.769, 10.363], [-7.714, 4.44, 10.357], [-3.034, 1.844, 10.413], [-1.453, 4.377, 10.456], [-4.615, 4.462, 10.458], [-6.174, 1.775, 10.509], [-0.054, 1.741, 10.508], [-9.406, -0.046, 12.05], [-2.941, 0.094, 12.319], [-4.528, 2.744, 12.542], [-10.599, 2.646, 12.512], [-1.361, 2.828, 12.677], [-7.33, 1.479, 13.023], [-0.163, 0.163, 12.97], [-7.523, 4.071, 13.189], [-5.235, 0.017, 13.876], [-10.115, 0.148, 14.486], [-11.868, 2.794, 14.793], [-8.848, 2.833, 14.964], [-2.732, 1.439, 14.786], [-2.669, 4.103, 14.85], [-5.788, 2.794, 14.948], [-7.664, 0.142, 15.597], [-0.292, 0.143, 15.843], [-5.222, 0.162, 16.608], [-7.04, 2.824, 17.271], [-3.987, 2.805, 17.127], [-10.134, 1.491, 17.096], [-10.164, 4.121, 17.147], [-0.872, 2.835, 17.046], [-2.796, 0.207, 17.548], [-7.716, 0.134, 18.383], [-0.324, 0.189, 18.693], [-2.197, 2.824, 19.256], [-11.372, 2.758, 19.285], [-5.38, 1.413, 19.451], [-5.389, 4.096, 19.456], [-8.359, 2.767, 19.514]]}}], "notes_on_the_results": {"notes": ["the search could add or remove atoms at the chemical potentials given, as if from a reservoir, and the interface energy includes what that gained; had the two crystals been their only source, with pure elements left over, the same cells would give 2.17 J/m², or less if those elements reacted in turn"]}, "run_times": ["structure search with the learned potential PET-MAD (194 atoms): 997 s on 16 vCPUs (AMD EPYC).", "r²SCAN relaxation in our DFT code (194 atoms): 313 s on 16 vCPUs (AMD EPYC).", "r²SCAN single point in our DFT code (194 atoms): 383 s on 16 vCPUs (AMD EPYC)."]}